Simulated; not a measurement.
{"formula": "Sc2MgAg3", "space_group": "P4/mmm", "property": "electric field gradients and quadrupole couplings", "method": {"name": "r²SCAN", "program": "dft", "known_error": "In our tests on 74 crystals, 83 quadrupole couplings of various elements lay typically 10% from the measured ones, and within 25% four times in five, though small ones can be far off."}, "notes": ["The gradients are for atoms at rest. Vzz is the tensor's principal value of largest size. A coupling is the size of eQVzz/h, for the isotope's tabulated quadrupole moment Q (Stone, IAEA, INDC(NDS)-0833, 2021). A site's number counts its element's sites in the structure's order."], "caution": "Some of these results are doubtful; see the notes after them.", "structure": {"cell": {"a": 3.381, "c": 10.161}, "sites": [["Sc", "2g", 0, 0, 0.33], ["Mg", "1a", 0, 0, 0], ["Ag", "1d", 0.5, 0.5, 0.5], ["Ag", "2h", 0.5, 0.5, 0.1622]], "relaxed_in": "r²SCAN", "starting_structure": "a calculated one from the Alexandria database"}, "values": {"sites": {"Sc": {"Vzz_1e21_V_per_m2": -0.28, "asymmetry": 0.0, "Vzz_axis": "along c", "isotope": "45Sc", "quadrupole_coupling_size_MHz": 1.48, "highest_NQR_line_MHz": 0.316}, "Mg": {"Vzz_1e21_V_per_m2": -0.35, "asymmetry": 0.0, "isotope": "25Mg", "quadrupole_coupling_size_MHz": 1.68, "highest_NQR_line_MHz": 0.503}, "Ag1": {"Vzz_1e21_V_per_m2": 0.4, "asymmetry": 0.0}, "Ag2": {"Vzz_1e21_V_per_m2": -0.77, "asymmetry": 0.0}}}, "ground_state": {"method": "r²SCAN", "program": "dft", "energy_above_hull_meV_per_atom": 16, "magnetic_order": "none"}, "notes_on_the_results": {"notes": ["At Mg, Ag1 and Ag2, a coarser mesh of k-points may change the gradient by up to a quarter, or by 0.04 × 10²¹ V/m² where it is small."]}, "run_times": {"this_property": ["r²SCAN single point with electric field gradients (6 atoms, 3,380 k-points): 11 s on 16 vCPUs (AMD EPYC).", "r²SCAN single point with electric field gradients (6 atoms, 1,568 k-points): 21 s on 4 vCPUs (AMD EPYC).", "Together these used 4.3 vCPU-minutes."]}}